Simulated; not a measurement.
{"series": "dissociative adsorption, as the top layers change (reaction: BH₃(g) → BH₂* + H*; crystal: Ge; face: (001)-2×1; cover of the other sites: none; site: the two atoms of one dimer)", "what_changes": "the top layers", "about": "These values are gathered from the members' own records, and the series may have further members that aren't given here. A pair of members is compared in the methods that have both. The methods disagree on it if two put it in opposite orders, each by more than any stated margin, and it's otherwise too close to tell if one is within that margin. Signs are counted likewise. A percentage is null where the mean size is within the margin. Agreement between methods doesn't show that they're right.", "quantities": [{"quantity": "the barrier from the lowest earlier minimum on the surface to the saddle, in eV", "methods_and_checks": ["Plane-wave PAW DFT on slabs in the DFT code, with no zero-point terms. A learned potential proposed the structures, r²SCAN+rVV10 converged them, and any other method is a single point on those. This sort of step missed our check against measurements. Against 3 measured activation energies of hydrides' and HCl's sticking on Si(001) and Ge(001), with zero-point terms added and the lowest of our mechanisms for each, r²SCAN+rVV10 was off by 0.33 eV on average (98% of their mean size), and too low in each. On the same structures the error was 0.26 eV (77%) in HSE06-D3(BJ), 0.21 eV (62%) in rev-vdW-DF2, 0.19 eV (57%) in RPBE. An apparent activation energy of sticking is only a rough measure of the saddle's energy from the gas. RPBE has no dispersion term, so can put a state that dispersion binds, as it does a large adsorbed molecule, far too high. The methods' agreement is therefore also counted without it."], "members": [{"member": "the crystal's own, at the two atoms of one dimer (bare Ge and bare Ge)", "note": "Its own record lists a doubt. In its lowest product a fragment is also bonded to a further atom of the surface, and other members may have missed such a form.", "r²SCAN+rVV10": 0.13, "HSE06-D3(BJ)": 0.14, "rev-vdW-DF2": 0.18, "RPBE": 0.18}, {"member": "with its top layer of Si, at the two atoms of one dimer (bare Si and bare Si)", "note": "Its own record lists a doubt. Its path starts with one bond already parted, for which no saddle was located. In its lowest product a fragment is also bonded to a further atom of the surface, and other members may have missed such a form.", "r²SCAN+rVV10": 0.07, "HSE06-D3(BJ)": 0.08, "rev-vdW-DF2": 0.07, "RPBE": 0.07}], "agreement": {"margin": 0.03, "all methods but RPBE": {"on_each_member's_sign": {"agree": 2, "disagree": 0}, "on_each_pair's_order": {"agree": 1, "disagree": 0}}, "all methods": {"on_each_member's_sign": {"agree": 2, "disagree": 0}, "on_each_pair's_order": {"agree": 1, "disagree": 0}}, "HSE06-D3(BJ) against r²SCAN+rVV10": {"on_each_member's_sign": {"agree": 2, "disagree": 0}, "on_each_pair's_order": {"agree": 1, "disagree": 0}, "mean_difference": 0.01, "mean_absolute_difference_as_percent_of_the_mean_size": 10.0, "mean_absolute_difference_in_changes_between_members_as_percent_of_their_mean_size": 0.0}, "rev-vdW-DF2 against r²SCAN+rVV10": {"on_each_member's_sign": {"agree": 2, "disagree": 0}, "on_each_pair's_order": {"agree": 1, "disagree": 0}, "mean_difference": 0.025, "mean_absolute_difference_as_percent_of_the_mean_size": 25.0, "mean_absolute_difference_in_changes_between_members_as_percent_of_their_mean_size": 83.3}, "RPBE against r²SCAN+rVV10": {"on_each_member's_sign": {"agree": 2, "disagree": 0}, "on_each_pair's_order": {"agree": 1, "disagree": 0}, "mean_difference": 0.025, "mean_absolute_difference_as_percent_of_the_mean_size": 25.0, "mean_absolute_difference_in_changes_between_members_as_percent_of_their_mean_size": 83.3}}}, {"quantity": "the largest rise on the whole way from the reactants to the products, any desorption included, in eV", "methods_and_checks": ["Plane-wave PAW DFT on slabs in the DFT code, with no zero-point terms. A learned potential proposed the structures, r²SCAN+rVV10 converged them, and any other method is a single point on those. This sort of step missed our check against measurements. Against 3 measured activation energies of hydrides' and HCl's sticking on Si(001) and Ge(001), with zero-point terms added and the lowest of our mechanisms for each, r²SCAN+rVV10 was off by 0.33 eV on average (98% of their mean size), and too low in each. On the same structures the error was 0.26 eV (77%) in HSE06-D3(BJ), 0.21 eV (62%) in rev-vdW-DF2, 0.19 eV (57%) in RPBE. An apparent activation energy of sticking is only a rough measure of the saddle's energy from the gas. RPBE has no dispersion term, so can put a state that dispersion binds, as it does a large adsorbed molecule, far too high. The methods' agreement is therefore also counted without it."], "members": [{"member": "the crystal's own, at the two atoms of one dimer (bare Ge and bare Ge)", "note": "Its own record lists a doubt. In its lowest product a fragment is also bonded to a further atom of the surface, and other members may have missed such a form.", "r²SCAN+rVV10": 0.13, "HSE06-D3(BJ)": 0.14, "rev-vdW-DF2": 0.18, "RPBE": 0.18}, {"member": "with its top layer of Si, at the two atoms of one dimer (bare Si and bare Si)", "note": "Its own record lists a doubt. Its path starts with one bond already parted, for which no saddle was located. In its lowest product a fragment is also bonded to a further atom of the surface, and other members may have missed such a form.", "r²SCAN+rVV10": 0.07, "HSE06-D3(BJ)": 0.08, "rev-vdW-DF2": 0.07, "RPBE": 0.07}], "agreement": {"margin": 0.03, "all methods but RPBE": {"on_each_member's_sign": {"agree": 2, "disagree": 0}, "on_each_pair's_order": {"agree": 1, "disagree": 0}}, "all methods": {"on_each_member's_sign": {"agree": 2, "disagree": 0}, "on_each_pair's_order": {"agree": 1, "disagree": 0}}, "HSE06-D3(BJ) against r²SCAN+rVV10": {"on_each_member's_sign": {"agree": 2, "disagree": 0}, "on_each_pair's_order": {"agree": 1, "disagree": 0}, "mean_difference": 0.01, "mean_absolute_difference_as_percent_of_the_mean_size": 10.0, "mean_absolute_difference_in_changes_between_members_as_percent_of_their_mean_size": 0.0}, "rev-vdW-DF2 against r²SCAN+rVV10": {"on_each_member's_sign": {"agree": 2, "disagree": 0}, "on_each_pair's_order": {"agree": 1, "disagree": 0}, "mean_difference": 0.025, "mean_absolute_difference_as_percent_of_the_mean_size": 25.0, "mean_absolute_difference_in_changes_between_members_as_percent_of_their_mean_size": 83.3}, "RPBE against r²SCAN+rVV10": {"on_each_member's_sign": {"agree": 2, "disagree": 0}, "on_each_pair's_order": {"agree": 1, "disagree": 0}, "mean_difference": 0.025, "mean_absolute_difference_as_percent_of_the_mean_size": 25.0, "mean_absolute_difference_in_changes_between_members_as_percent_of_their_mean_size": 83.3}}}, {"quantity": "the saddle's energy from the gas, in eV", "methods_and_checks": ["Plane-wave PAW DFT on slabs in the DFT code, with no zero-point terms. A learned potential proposed the structures, r²SCAN+rVV10 converged them, and any other method is a single point on those. This sort of step missed our check against measurements. Against 3 measured activation energies of hydrides' and HCl's sticking on Si(001) and Ge(001), with zero-point terms added and the lowest of our mechanisms for each, r²SCAN+rVV10 was off by 0.33 eV on average (98% of their mean size), and too low in each. On the same structures the error was 0.26 eV (77%) in HSE06-D3(BJ), 0.21 eV (62%) in rev-vdW-DF2, 0.19 eV (57%) in RPBE. An apparent activation energy of sticking is only a rough measure of the saddle's energy from the gas. RPBE has no dispersion term, so can put a state that dispersion binds, as it does a large adsorbed molecule, far too high. The methods' agreement is therefore also counted without it."], "members": [{"member": "the crystal's own, at the two atoms of one dimer (bare Ge and bare Ge)", "note": "Its own record lists a doubt. In its lowest product a fragment is also bonded to a further atom of the surface, and other members may have missed such a form.", "r²SCAN+rVV10": -1.35, "HSE06-D3(BJ)": -1.31, "rev-vdW-DF2": -1.01, "RPBE": -0.69}, {"member": "with its top layer of Si, at the two atoms of one dimer (bare Si and bare Si)", "note": "Its own record lists a doubt. Its path starts with one bond already parted, for which no saddle was located. In its lowest product a fragment is also bonded to a further atom of the surface, and other members may have missed such a form.", "r²SCAN+rVV10": -2.15, "HSE06-D3(BJ)": -2.08, "rev-vdW-DF2": -1.84, "RPBE": -1.54}], "agreement": {"margin": 0.03, "all methods but RPBE": {"on_each_member's_sign": {"agree": 2, "disagree": 0}, "on_each_pair's_order": {"agree": 1, "disagree": 0}}, "all methods": {"on_each_member's_sign": {"agree": 2, "disagree": 0}, "on_each_pair's_order": {"agree": 1, "disagree": 0}}, "HSE06-D3(BJ) against r²SCAN+rVV10": {"on_each_member's_sign": {"agree": 2, "disagree": 0}, "on_each_pair's_order": {"agree": 1, "disagree": 0}, "mean_difference": 0.055, "mean_absolute_difference_as_percent_of_the_mean_size": 3.1, "mean_absolute_difference_in_changes_between_members_as_percent_of_their_mean_size": 3.7}, "rev-vdW-DF2 against r²SCAN+rVV10": {"on_each_member's_sign": {"agree": 2, "disagree": 0}, "on_each_pair's_order": {"agree": 1, "disagree": 0}, "mean_difference": 0.325, "mean_absolute_difference_as_percent_of_the_mean_size": 18.6, "mean_absolute_difference_in_changes_between_members_as_percent_of_their_mean_size": 3.8}, "RPBE against r²SCAN+rVV10": {"on_each_member's_sign": {"agree": 2, "disagree": 0}, "on_each_pair's_order": {"agree": 1, "disagree": 0}, "mean_difference": 0.635, "mean_absolute_difference_as_percent_of_the_mean_size": 36.3, "mean_absolute_difference_in_changes_between_members_as_percent_of_their_mean_size": 6.3}}}, {"quantity": "the reaction energy, in eV", "methods_and_checks": ["Plane-wave PAW DFT on slabs in the DFT code, with no zero-point terms. A learned potential proposed the structures, r²SCAN+rVV10 converged them, and any other method is a single point on those. This sort of step missed our check against measurements. Against 3 measured activation energies of hydrides' and HCl's sticking on Si(001) and Ge(001), with zero-point terms added and the lowest of our mechanisms for each, r²SCAN+rVV10 was off by 0.33 eV on average (98% of their mean size), and too low in each. On the same structures the error was 0.26 eV (77%) in HSE06-D3(BJ), 0.21 eV (62%) in rev-vdW-DF2, 0.19 eV (57%) in RPBE. An apparent activation energy of sticking is only a rough measure of the saddle's energy from the gas. RPBE has no dispersion term, so can put a state that dispersion binds, as it does a large adsorbed molecule, far too high. The methods' agreement is therefore also counted without it."], "members": [{"member": "the crystal's own, at the two atoms of one dimer (bare Ge and bare Ge)", "note": "Its own record lists a doubt. In its lowest product a fragment is also bonded to a further atom of the surface, and other members may have missed such a form.", "r²SCAN+rVV10": -1.68, "HSE06-D3(BJ)": -1.65, "rev-vdW-DF2": -1.35, "RPBE": -0.98}, {"member": "with its top layer of Si, at the two atoms of one dimer (bare Si and bare Si)", "note": "Its own record lists a doubt. In its lowest product a fragment is also bonded to a further atom of the surface, and other members may have missed such a form.", "r²SCAN+rVV10": -2.37, "HSE06-D3(BJ)": -2.31, "rev-vdW-DF2": -2.09, "RPBE": -1.74}], "agreement": {"margin": 0.03, "all methods but RPBE": {"on_each_member's_sign": {"agree": 2, "disagree": 0}, "on_each_pair's_order": {"agree": 1, "disagree": 0}}, "all methods": {"on_each_member's_sign": {"agree": 2, "disagree": 0}, "on_each_pair's_order": {"agree": 1, "disagree": 0}}, "HSE06-D3(BJ) against r²SCAN+rVV10": {"on_each_member's_sign": {"agree": 2, "disagree": 0}, "on_each_pair's_order": {"agree": 1, "disagree": 0}, "mean_difference": 0.045, "mean_absolute_difference_as_percent_of_the_mean_size": 2.2, "mean_absolute_difference_in_changes_between_members_as_percent_of_their_mean_size": 4.3}, "rev-vdW-DF2 against r²SCAN+rVV10": {"on_each_member's_sign": {"agree": 2, "disagree": 0}, "on_each_pair's_order": {"agree": 1, "disagree": 0}, "mean_difference": 0.305, "mean_absolute_difference_as_percent_of_the_mean_size": 15.1, "mean_absolute_difference_in_changes_between_members_as_percent_of_their_mean_size": 7.2}, "RPBE against r²SCAN+rVV10": {"on_each_member's_sign": {"agree": 2, "disagree": 0}, "on_each_pair's_order": {"agree": 1, "disagree": 0}, "mean_difference": 0.665, "mean_absolute_difference_as_percent_of_the_mean_size": 32.8, "mean_absolute_difference_in_changes_between_members_as_percent_of_their_mean_size": 10.1}}}]}